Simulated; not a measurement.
{"formula": "Ca2PtSnO6", "space_group": "P2_1/c", "property": "point defect", "of": {"defect": "Ca vacancy"}, "method": {"name": "r²SCAN supercell at one k-point, searched from several starting structures in PBEsol, corrected for its size, and set against HSE06's band edges", "program": "VASP 6.6.1, with our DFT code for the band edges and the permittivity, and pydefect 0.10.1 for the correction", "known_error": "This sort of defect wasn't checked systematically, but donors' levels deeper than 0.1 eV were 0.4 eV from measured ones on average, and anion vacancies' 0.6 eV, and localised holes were up to 0.8 eV too deep; formation energies were 0.5 eV off for Schottky and Frenkel pairs, nearly all in halides, and a like calculation of neutral oxygen vacancies was 0.8 eV off."}, "notes": ["Charges from +2 to −2 were calculated, in a supercell of 80 atoms whose images lie 10.9 Å apart. There, at one mean-value k-point, away from Γ, VASP relaxed 45 defect structures with PBEsol, and then, with r²SCAN, the best at each charge that the defect held. A relaxation stops, often at its first step in the second functional, once it is predicted to gain under 4 meV more in the first or 8 meV in the second, and that gain is counted. One that runs out of steps may have up to 50 meV left. The size correction (after Kumagai and Oba) uses a static permittivity of 12.8 to 15.7 by axis.", "At a charge of 0 or above, the vacancy's holes can bond the anions around it in many ways. So further starting structures brought those anions together, or moved one towards the empty site. The most promising new structures, if any, were also relaxed in r²SCAN, and count where it finds them clearly lower. A still lower one isn't ruled out.", "In such a compound of Pt, HSE06's gap may be too wide as well as too narrow, and the levels' depths err with it. The edges' error also passes into the formation energies of charged states, and of those with a shallow or localised carrier.", "The remaining notes are on the crystal's structure and ground state.", "In our tests on compounds of Rh, Ir, Pd, Pt or Au with oxygen or a halogen, the gap in r²SCAN was typically 30 to 50% narrower than HSE06's, which may itself be too wide."], "caution": "Some of these results are doubtful; see the notes after them.", "structure": {"cell": {"a": 5.456, "b": 5.64, "c": 9.451, "beta": 124.56}, "sites": [["Ca", "4e", 0.2319, 0.0589, 0.7487], ["Pt", "2a", 0, 0, 0], ["Sn", "2d", 0.5, 0, 0.5], ["O", "4e", 0.1398, 0.2014, 0.4462], ["O", "4e", 0.245, 0.6999, 0.4441], ["O", "4e", 0.3537, 0.0382, 0.2471]], "relaxed_in": "r²SCAN", "starting_structure": "a calculated one from the Alexandria database"}, "values": {"host_band_gap_eV": 2.76, "stable_charges": [0, -1, -2], "further_charges_may_be_stable": true, "transition_levels": [{"charges": "0/-1", "above_valence_band_eV": null, "below_conduction_band_eV": null}, {"charges": "-1/-2", "above_valence_band_eV": 0.73, "below_conduction_band_eV": 2.02, "kind": "hole localised at the defect"}], "formation_energy_with_fermi_level_at_valence_band_top_eV": {"0": null, "-1": 4.55, "-2": 5.28}, "formation_energy_with_fermi_level_in_mid_gap_eV": 2.52, "growth_for_these_energies": {"favours_the_defect": "most", "chemical_potentials_from_elements_at_0_K_eV": {"Ca": -5.59}, "in_equilibrium_with": ["the phases into which the crystal would decompose, in its place", "O₂ gas at 1000 K and 1 bar", "solid CaPtO₃ from the Materials Project", "solid CaPt₃O₆ (structure by analogy)"]}, "opposite_growth": {"chemical_potentials_from_elements_at_0_K_eV": {"Ca": -5.45}, "in_equilibrium_with": ["the phases into which the crystal would decompose, in its place", "elemental Pt", "solid CaPtO₃ from the Materials Project", "solid CaSnO₃ from the Materials Project", "solid Ca₂SnO₄ from the Materials Project"], "adds_to_formation_energy_eV": 0.14}, "unpaired_electrons": {"-1": 1, "-2": 0}, "capture_of_a_carrier": {"charge_before": -1, "captures": "electron", "zero_phonon_line_eV": 2.02, "relaxation_energy_eV": 0.52, "mean_phonon_energy_meV": 70, "huang_rhys_factor": 7.4, "classical_barrier_to_nonradiative_capture_eV": 1.09, "emission_peak_if_radiative_eV": 1.5, "emission_width_at_300_K_eV": 0.48}}, "ground_state": {"method": "r²SCAN", "program": "our DFT code", "energy_above_hull_meV_per_atom": 37, "magnetic_order": "none"}, "notes_on_the_results": {"notes": ["Aligned by the mean electrostatic potential, HSE06's valence-band top lies 0.91 eV below r²SCAN's, and its conduction-band bottom 0.26 eV above r²SCAN's, whose gap is 1.59 eV with the supercell's settings. These values leave out spin–orbit coupling, which narrows the ground state's gap by 0.09 eV. Unless it is said below, a deep level stays put while those edges move, so its depth changes by that edge's shift.", "The level (0/−1) isn't given: a further hole may well be held like the one before it, but this method can't show how deeply. At the level (−1/−2) the hole is localised on and around one Pt (one with 6 O neighbours). Its energy is taken from the orbital that it empties, in the distorted cell with that orbital filled, since r²SCAN would spread it out, and moves with the valence-band top from r²SCAN to HSE06. It isn't known whether the defect can turn positive.", "At a charge of −2, its 8 nearest O (at first 2.30 to 2.79 Å away) move by up to 0.3 Å outwards. At a charge of −1 the defect has the localised hole. 44% of its orbital is on one Pt, with 30% in all on two O nearby. The Pt's 6 bonds to O, of 2.02 to 2.05 Å, shorten by between 0.00 and 0.07 Å.", "These energies put the crystal 37 meV per atom above its competing phases of other formulas, so it is taken as level with them, which narrows the chemical potentials' range or fixes them.", "At a charge of −1 the defect can capture an electron from the conduction-band bottom, which frees 2.02 eV. The atoms then move, by 1.5 amu^½ Å in mass-weighted distance, and give 0.52 eV to phonons, so the emission peaks at 1.50 eV. Of that relaxation, 0.21 eV is the correction for the cell's size, mostly for the ions' polarisation beyond it. The motion and its forces are only those within the cell. By the forces that set off that motion, the phonons' mean energy is 70 meV, and so the Huang–Rhys factor is 7.4. That makes the band 0.45 eV wide at half its height in the cold, and 0.48 eV at 300 K. The two states' parabolas cross 1.1 eV up, which is the classical barrier to capture without light. Any error in HSE06's gap passes into these energies. Stiff modes rule the phonons' mean energy, so the Huang–Rhys factor is a lower bound. The electron is taken from its band's edge, though by this method it first traps itself in this crystal, by perhaps 0.21 eV, which would lower the zero-phonon line by as much. In our tests in GaN, this method's emission peaks were 0.15 to 0.9 eV too low.", "These numbers aren't settled, and are only for information. With the Fermi level at the valence-band top, the formation energy came out at 4.42 eV or less at a charge of 0. A bound isn't a run's energy, but that of the next charge with a weakly bound carrier added.", "With the Fermi level at the valence-band top, the formation energy is 7.62 eV at a charge of +2. By these runs that charge is never stable, and in a larger cell the defect may not keep it.", "O₂ is taken as no richer than at 1000 K and 1 bar, and all else is at 0 K. With the Fermi level less than 0.12 eV below the conduction-band bottom its energy is below zero, so it would form until it had pushed the Fermi level back."]}, "run_times": {"this_property": ["Our DFT code, r²SCAN single point (20 atoms, 36 k-points): 11 s on 4 vCPUs (AMD EPYC).", "Our DFT code, HSE06 single point with band energies (20 atoms, 40 k-points, bands at 2 k-points): 87 s on 16 vCPUs (AMD EPYC).", "Our DFT code, r²SCAN single point with band energies (20 atoms, 72 k-points, bands at 4 k-points): 14 s on 4 vCPUs (AMD EPYC).", "Our DFT code, r²SCAN DFPT Γ-point phonons, permittivity and Born charges with their ground state (20 atoms, 72 k-points, further k-points of its own for the field's response): 91 s on 16 vCPUs (AMD EPYC).", "pydefect, finite-size charge corrections, 37 runs: 2 to 5 s each on 4 vCPUs, summing to 87 s.", "Its runs, timed or not, include those on the perfect crystal, and any on an element, but not those behind its hull of competing phases."]}}